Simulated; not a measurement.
{"formula": "YAuSe2", "space_group": "Ima2", "property": "Bader charges", "method": {"name": "r²SCAN, with Bader's analysis of the density", "program": "our DFT code", "known_error": "In our tests on over 100 crystals, our DFT code's and VASP's mean charges of an element differed by 0.01 e in the median, and by about 0.3 e at most, in perchlorates, where our DFT code's match a calculation with all the electrons."}, "notes": ["Sites are numbered by element in the order of the structure's list, and are given only where an element's atoms differ by 0.05 e or more.", "A Bader charge is not an oxidation state: in a salt it's usually smaller, and in an alloy it also counts how the atoms share the space.", "Our own script averages the atoms' charges, and gives any maximum of the density on a bond between two like atoms of a non-metal or metalloid to those atoms.", "The values leave out spin–orbit coupling."], "caution": "The crystal's structure or ground state is in some doubt; see the notes after the results.", "values": {"mean_charges_e": {"Y": 1.93, "Au": -0.15, "Se": -0.89}, "charges_of_unlike_sites_e": {"Se1": -1.22, "Se2": -0.56}, "mean_basin_volumes_Å3": {"Y": 15.4, "Au": 23.3, "Se": 28.4}}, "structure": {"cell": {"a": 7.841, "b": 3.903, "c": 12.495}, "sites": [["Y", "4b", 0.25, 0.0148, 0], ["Au", "4a", 0, 0, 0.1957], ["Se", "4a", 0, 0, 0.4237], ["Se", "4b", 0.25, 0.6041, 0.1844]], "relaxed_in": "r²SCAN", "starting_structure": "a calculated one from the Alexandria database"}, "ground_state": {"method": "r²SCAN", "program": "our DFT code", "energy_above_hull_meV_per_atom": 88, "magnetic_order": "none"}, "notes_on_the_results": {"notes": ["The remaining notes are on the crystal's structure and ground state.", "Another structure of this formula, one built by analogy with a form of YAgSe₂, in space group Pnma, lies 32 meV per atom below the crystal.", "At its size, the gap in r²SCAN is typically 20 to 40% too narrow, by our tests, and can be under half the real one."]}, "run_times": {"this_property": ["Our DFT code, r²SCAN single point with Bader charges (8 atoms, 225 k-points): 27 s on 4 vCPUs (Intel Xeon)."]}}